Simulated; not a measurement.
{"formula": "CrS2", "space_group": "Fd-3m", "property": "relaxed structure and formation energy", "method": {"name": "r²SCAN", "program": "dft", "known_error": "On magnetic metals in our tests, it missed measured formation enthalpies by 0.08 eV per atom and volumes by 2% on average. Its competing phases and elements may have used any of our builds. Put on one zero, their energies agreed within 0.13 meV per atom in nine of ten, but about one magnetic run in fifty ended in another state."}, "notes": ["The hull is built from a list of measured and predicted phases of these elements, in the same method. Most of those were relaxed by a learned potential and then loosely by DFT, which in a few left the potential's cell as it was.", "In our tests the cohesive energies of 22 transition metals missed by 0.4 eV per atom on average, and a compound carries its elements' errors in proportion.", "The states at the Fermi level are averaged over about 0.1 eV.", "The formation energy is relative to antiferromagnetic bcc Cr and orthorhombic S₈.", "Without a U, r²SCAN can turn an insulating sulfide or selenide with moments into a metal, as r²SCAN did GaV₄S₈ in our tests, though most such metals had no gap in HSE06 either.", "r²SCAN can give a metal moments that are too large, or that the real one lacks, and can choose the wrong order."], "structure": {"origin_choice": 2, "cell": {"a": 9.56}, "sites": [["Cr", "16c", 0, 0, 0], ["S", "32e", 0.2466, 0.2466, 0.2466]], "relaxed_in": "r²SCAN", "before_relaxation": {"source": "a calculated one from the Materials Project", "space_group": "R-3m", "cell": {"a": 6.83, "c": 15.74}, "sites": [["Cr", "3a", 0, 0, 0], ["Cr", "9d", 0.5, 0, 0.5], ["S", "6c", 0, 0, 0.2492], ["S", "18h", 0.1631, 0.8369, 0.0829]]}}, "values": {"formation_energy_eV_per_atom": -0.715, "energy_above_hull_meV_per_atom": 155, "cohesive_energy_eV_per_atom": 3.85, "band_gap_eV": 0.0, "states_at_fermi_level_per_eV_per_atom": 0.81, "unenhanced_sommerfeld_coefficient_mJ_per_K2_per_mol_of_atoms": 1.91, "density_g_per_cm3": 3.53, "volume_Å3_per_atom": 18.2, "magnetic_order": "ferromagnetic", "kind_of_order_is_decided_in_this_method": true, "net_moment_μB_per_formula_unit": 2.11, "dimensions_of_bonding": 3, "is_polar": false, "nearest_neighbours_Å": {"Cr–S": 2.36}, "neighbours": {"Cr": "6 S at 2.36 Å [CrS₆ octahedron]", "S": "3 Cr at 2.36 Å"}, "shortest_distances_of_other_pairs_Å": {"Cr–Cr": 3.38}, "lowest_mixture_of_other_formulas": [{"formula": "Cr2S3", "space_group": "R-3", "share_of_atoms": 0.833, "formation_energy_eV_per_atom": -1.044, "structure_is_from": "the Materials Project"}, {"formula": "S", "share_of_atoms": 0.167}], "energy_above_that_mixture_meV_per_atom": 155, "lower_form_from_the_search_of_magnetic_orders": {"space_group": "F-43m", "cell": {"a": 9.56}, "sites": [["Cr", "16e", 0.1193, 0.1193, 0.1193], ["S", "16e", 0.3675, 0.3675, 0.3675], ["S", "16e", 0.8751, 0.8751, 0.8751]]}}, "notes_on_the_results": {"notes": ["DFT reaches this structure both by itself and after a learned potential has taken the relaxation's first steps. No distortion of lower symmetry was looked for, except any that an order of spins or orbitals brings, so the crystal may be unstable against one.", "The crystal's relaxation began in space group R-3m with 12 atoms in the primitive cell, and ended within 0.03 Å of the higher symmetry of space group Fd-3m.", "Through its 6 S, Cr shares edges with 6 Cr.", "The search of magnetic orders also led to another form, with space group F-43m and 18.20 Å³ per atom, which is 8 meV per atom lower. That form is ferromagnetic, with moments of up to 2.41 μB within atomic spheres.", "Neighbours in that form: Cr has 6 S (3 at 2.34 and 3 at 2.38 Å) [CrS₆ octahedron, angles 84 to 93°]. S1 has 3 Cr at 2.38 Å. S2 has 3 Cr at 2.34 Å. The shortest Cr–Cr distance is 3.22 Å.", "The other values and the later notes are of the crystal, and not of that form.", "Another structure of this formula, one from the Materials Project in space group P-3m1, lies 24 meV per atom below the crystal. That structure has a formation energy of −0.739 eV per atom and 17.7 Å³ per atom, and is listed with 3 atoms in its primitive cell. On its own mesh of k-points, that structure's gap is zero in r²SCAN (a full calculation may find another magnetic order, and a gap that differs by about 1 eV).", "Another structure of this formula, one from the Materials Project in space group C2/m, lies 12 meV per atom above the crystal."]}, "run_times": {"relaxation_and_ground_state": ["The learned potential PET-OMat, first guess at the structure, which DFT may not use (12 atoms): 13 s on 4 vCPUs (AMD EPYC).", "r²SCAN single point, 10 runs (12 atoms): from 6 s (6×6×6 k-mesh, light settings) to 16 s (432 k-points, spin-polarised) on 4 vCPUs (AMD EPYC), summing to 1.8 min.", "r²SCAN single point, 9 runs (spin-polarised): from 6 s (12 atoms, 5×5×5 k-mesh, light settings) to 13 s (24 atoms, 108 k-points, light settings) on 16 vCPUs (AMD EPYC), summing to 79 s.", "r²SCAN relaxation, 7 runs (spin-polarised): from 9 s (12 atoms, 4×4×4 k-mesh, 4 steps) to 1.9 min (24 atoms, 96 k-points, 14 steps) on 16 vCPUs, summing to 6.7 min.", "r²SCAN single point with band energies (12 atoms, 432 k-points, bands at 45 k-points, spin-polarised): 8 s on 16 vCPUs (AMD EPYC).", "r²SCAN single point with band energies (12 atoms, 432 k-points, bands at 2 k-points, spin-polarised): 10 s on 4 vCPUs (AMD EPYC).", "Together these used 2.3 vCPU-hours."]}}